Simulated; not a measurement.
{"material": "amorphous Al₀.₅Zr₀.₅O₁.₅N₀.₁₇ on GaN", "family": "amorphous insulators on GaN and silicon carbide", "design": {"channel": "GaN", "host": "Zr", "guest": "Al", "share": 0.5, "nitrogen": 0.1}, "what": "one periodic stack of amorphous Al₀.₅Zr₀.₅O₁.₅N₀.₁₇ and GaN(0001), with two interfaces", "formula": "Al22Ga120Zr22H18N128O74", "method": "Quenched from the melt with the learned potential PET-MAD, and partly relaxed in r²SCAN with the channel's inner planes held. The barriers use this stack's line-up, HSE06 edges for the channel, and dielectric-dependent PBE0 edges for the vibrating glass. The channel is two mirrored halves, whose backs are capped with hydrogen and face each other across a gap.", "check_against_measurements": {"summary": "Barriers for holes were compared with 18 photoemission values from three groups, mostly of simple oxides on GaN. A change of insulator within one group's values was 0.63 eV off, against 1.03 eV for predicting no change, but among the metal oxides alone it was hardly better than predicting no change. Barriers for electrons failed the same check (1.6 eV off, no better than no change), and oxynitrides, the interface's own dipole and the other properties are unchecked.", "properties": {"barrier for holes": {"bar": "missed, with an error in a change of 0.63 eV, where 0.5 was allowed and predicting no change gives 1.03", "least_change_taken_as_resolved": "0.65 eV"}}, "failed": {"barrier for electrons": "an error in a change of 1.63 eV, against a bar of 0.50 and 1.60 for predicting no change"}}, "known_limit": "Against 12 measured cases on GaN and SiC, ten of this method's conduction edges were within about 0.8 eV, as often high as low. MgO's was about 3 eV too low, and that of an oxide of Al and Ti 1.5 eV too high. So a change in the barrier for electrons between insulators was no better than predicting none.", "caveats": ["By our own rule, a cell is partly crystallised if its cations' strongest Bragg peak is over half a perfect crystal's. Glassy ones have 0.15 to 0.4 of it, and some lie between.", "The hybrid's gaps of these glasses can miss those of real films by about 2 eV either way. Silica's is 9.9 eV against a measured 8.9 (Afanas'ev and Stesmans, 2000), and MgO's barriers on GaN are 2.3 eV for holes and 0.1 for electrons, against a measured 1.2 and 2.8 (Supardan and colleagues, 2019)."], "against_photoemission": "This very pair wasn't compared. In the check's Al₂O₃ on GaN, the insulator's conduction edge over the channel's valence edge is 0.13 eV above the median of 3 series of measurements (whose values span 0.8 eV), and the barrier for holes is within 0.1 eV of the median of 2 series of measurements (whose values span 0.8 eV). In the check's Al₀.₆₄Ti₀.₃₆O₁.₆₈ on GaN, the insulator's conduction edge over the channel's valence edge is 1.55 eV above one group's measured value, and the barrier for holes is 0.66 eV above one group's measured value. In the check's ZrO₂ on GaN, the insulator's conduction edge over the channel's valence edge is 0.32 eV below one group's measured value, and the barrier for holes is 0.75 eV above one group's measured value. Nitrogen moves the valence edge, and this design may miss by another amount.", "quench_ps": 13.8, "partly_crystallised": false, "strongest_bragg_peak_of_the_cations": 0.258, "barriers_ev": {"electrons": 1.384, "holes": 0.826}, "r2scan_gap_at_one_k_point_ev": 2.283, "largest_force_left_ev_angstrom": 0.126, "structure_from_learned_potential": {"lattice_angstrom": [[9.567, 5.524, 0.0], [-9.567, 5.524, 0.0], [0.0, 0.0, 45.843]], "sites_fractional": [["Ga", 0.0044, 0.501, 0.6154], ["Ga", 0.1692, 0.8329, 0.6091], ["Ga", 0.0033, 0.9995, 0.6133], ["Ga", 0.1672, 0.3326, 0.6126], ["Ga", 0.3343, 0.6657, 0.6124], ["Ga", 0.3325, 0.1627, 0.6087], ["Ga", 0.5072, 0.5079, 0.61], ["Ga", 0.6696, 0.8341, 0.6122], ["Ga", 0.5037, 0.9984, 0.6132], ["Ga", 0.673, 0.3338, 0.6099], ["Ga", 0.8402, 0.6669, 0.614], ["Ga", 0.8355, 0.1671, 0.6136], ["N", 0.1685, 0.6643, 0.5981], ["N", 0.3387, 0.9994, 0.5966], ["N", 0.1682, 0.1666, 0.5974], ["N", 0.3354, 0.4999, 0.5984], ["N", 0.5015, 0.8308, 0.5982], ["N", 0.5029, 0.3348, 0.5983], ["N", 0.676, 0.6713, 0.5978], ["N", 0.8351, 0.0006, 0.5988], ["N", 0.6694, 0.165, 0.5983], ["N", 0.8392, 0.5018, 0.5984], ["N", 0.0012, 0.8336, 0.5978], ["N", 0.9996, 0.3342, 0.5986], ["Ga", 0.1664, 0.6652, 0.5556], ["Ga", 0.3345, 0.9997, 0.5547], ["Ga", 0.1659, 0.1665, 0.5553], ["Ga", 0.3329, 0.4998, 0.5556], ["Ga", 0.5001, 0.8329, 0.5557], ["Ga", 0.5006, 0.3337, 0.5551], ["Ga", 0.6691, 0.6683, 0.5554], ["Ga", 0.8337, 0.0004, 0.5561], ["Ga", 0.6672, 0.1656, 0.5556], ["Ga", 0.8354, 0.5013, 0.5559], ["Ga", 0.9993, 0.8335, 0.5556], ["Ga", 0.9993, 0.3336, 0.5562], ["N", 0.0, 0.5, 0.5414], ["N", 0.1667, 0.8333, 0.5414], ["N", 0.0, 0.0, 0.5414], ["N", 0.1667, 0.3333, 0.5414], ["N", 0.3333, 0.6667, 0.5414], ["N", 0.3333, 0.1667, 0.5414], ["N", 0.5, 0.5, 0.5414], ["N", 0.6667, 0.8333, 0.5414], ["N", 0.5, 0.0, 0.5414], ["N", 0.6667, 0.3333, 0.5414], ["N", 0.8333, 0.6667, 0.5414], ["N", 0.8333, 0.1667, 0.5414], ["Ga", 0.0, 0.5, 0.4987], ["Ga", 0.1667, 0.8333, 0.4987], ["Ga", 0.0, 0.0, 0.4987], ["Ga", 0.1667, 0.3333, 0.4987], ["Ga", 0.3333, 0.6667, 0.4987], ["Ga", 0.3333, 0.1667, 0.4987], ["Ga", 0.5, 0.5, 0.4987], ["Ga", 0.6667, 0.8333, 0.4987], ["Ga", 0.5, 0.0, 0.4987], ["Ga", 0.6667, 0.3333, 0.4987], ["Ga", 0.8333, 0.6667, 0.4987], ["Ga", 0.8333, 0.1667, 0.4987], ["N", 0.1667, 0.6667, 0.4848], ["N", 0.3333, 1.0, 0.4848], ["N", 0.1667, 0.1667, 0.4848], ["N", 0.3333, 0.5, 0.4848], ["N", 0.5, 0.8333, 0.4848], ["N", 0.5, 0.3333, 0.4848], ["N", 0.6667, 0.6667, 0.4848], ["N", 0.8333, 1.0, 0.4848], ["N", 0.6667, 0.1667, 0.4848], ["N", 0.8333, 0.5, 0.4848], ["N", 0.0, 0.8333, 0.4848], ["N", 1.0, 0.3333, 0.4848], ["Ga", 0.1667, 0.6667, 0.4421], ["Ga", 0.3333, 1.0, 0.4421], ["Ga", 0.1667, 0.1667, 0.4421], ["Ga", 0.3333, 0.5, 0.4421], ["Ga", 0.5, 0.8333, 0.4421], ["Ga", 0.5, 0.3333, 0.4421], ["Ga", 0.6667, 0.6667, 0.4421], ["Ga", 0.8333, 1.0, 0.4421], ["Ga", 0.6667, 0.1667, 0.4421], ["Ga", 0.8333, 0.5, 0.4421], ["Ga", 0.0, 0.8333, 0.4421], ["Ga", 1.0, 0.3333, 0.4421], ["N", 0.0, 0.5, 0.4281], ["N", 0.1667, 0.8333, 0.4281], ["N", 0.0, 0.0, 0.4281], ["N", 0.1667, 0.3333, 0.4281], ["N", 0.3333, 0.6667, 0.4281], ["N", 0.3333, 0.1667, 0.4281], ["N", 0.5, 0.5, 0.4281], ["N", 0.6667, 0.8333, 0.4281], ["N", 0.5, 0.0, 0.4281], ["N", 0.6667, 0.3333, 0.4281], ["N", 0.8333, 0.6667, 0.4281], ["N", 0.8333, 0.1667, 0.4281], ["Ga", 0.0, 0.5, 0.3854], ["Ga", 0.1667, 0.8333, 0.3854], ["Ga", 0.0, 0.0, 0.3854], ["Ga", 0.1667, 0.3333, 0.3854], ["Ga", 0.3333, 0.6667, 0.3854], ["Ga", 0.3333, 0.1667, 0.3854], ["Ga", 0.5, 0.5, 0.3854], ["Ga", 0.6667, 0.8333, 0.3854], ["Ga", 0.5, 0.0, 0.3854], ["Ga", 0.6667, 0.3333, 0.3854], ["Ga", 0.8333, 0.6667, 0.3854], ["Ga", 0.8333, 0.1667, 0.3854], ["N", 0.1667, 0.6667, 0.3715], ["N", 0.3333, 1.0, 0.3715], ["N", 0.1667, 0.1667, 0.3715], ["N", 0.3333, 0.5, 0.3715], ["N", 0.5, 0.8333, 0.3715], ["N", 0.5, 0.3333, 0.3715], ["N", 0.6667, 0.6667, 0.3715], ["N", 0.8333, 1.0, 0.3715], ["N", 0.6667, 0.1667, 0.3715], ["N", 0.8333, 0.5, 0.3715], ["N", 0.0, 0.8333, 0.3715], ["N", 1.0, 0.3333, 0.3715], ["H", 0.3333, 1.0, 0.3492], ["H", 0.1667, 0.1667, 0.3492], ["H", 0.3333, 0.5, 0.3492], ["H", 0.5, 0.8333, 0.3492], ["H", 0.6667, 0.6667, 0.3492], ["H", 0.6667, 0.1667, 0.3492], ["H", 0.8333, 0.5, 0.3492], ["H", 0.0, 0.8333, 0.3492], ["H", 1.0, 0.3333, 0.3492], ["Ga", 0.9983, 0.4977, 0.998], ["Ga", 0.1634, 0.832, 0.9998], ["Ga", 0.9981, 0.9994, 0.0012], ["Ga", 0.1635, 0.3297, 0.0018], ["Ga", 0.3319, 0.6669, 0.0023], ["Ga", 0.3292, 0.1664, 0.999], ["Ga", 0.5019, 0.4977, 0.9988], ["Ga", 0.6645, 0.8337, 0.0021], ["Ga", 0.4969, 0.0014, 0.0021], ["Ga", 0.6628, 0.3309, 0.9997], ["Ga", 0.8364, 0.6657, 0.9986], ["Ga", 0.8336, 0.1684, 0.0002], ["N", 0.1632, 0.6646, 0.0135], ["N", 0.3295, 0.9997, 0.0144], ["N", 0.164, 0.1647, 0.0148], ["N", 0.3332, 0.4994, 0.0138], ["N", 0.4979, 0.8337, 0.0152], ["N", 0.496, 0.3308, 0.0145], ["N", 0.6684, 0.6669, 0.0128], ["N", 0.8316, 0.0005, 0.0146], ["N", 0.6662, 0.1653, 0.014], ["N", 0.8321, 0.4969, 0.0133], ["N", 0.9992, 0.834, 0.0141], ["N", 0.9988, 0.3341, 0.014], ["Ga", 0.1654, 0.6661, 0.0564], ["Ga", 0.3323, 0.0002, 0.0567], ["Ga", 0.167, 0.1663, 0.057], ["Ga", 0.334, 0.4997, 0.0566], ["Ga", 0.4998, 0.8335, 0.0574], ["Ga", 0.4993, 0.3328, 0.0564], ["Ga", 0.6672, 0.6659, 0.0561], ["Ga", 0.8336, 0.0007, 0.057], ["Ga", 0.667, 0.1671, 0.0566], ["Ga", 0.8333, 0.4995, 0.056], ["Ga", 0.9999, 0.8333, 0.0566], ["Ga", 0.9998, 0.334, 0.0566], ["N", 0.0, 0.5, 0.0706], ["N", 0.1667, 0.8333, 0.0706], ["N", 0.0, 0.0, 0.0706], ["N", 0.1667, 0.3333, 0.0706], ["N", 0.3333, 0.6667, 0.0706], ["N", 0.3333, 0.1667, 0.0706], ["N", 0.5, 0.5, 0.0706], ["N", 0.6667, 0.8333, 0.0706], ["N", 0.5, 0.0, 0.0706], ["N", 0.6667, 0.3333, 0.0706], ["N", 0.8333, 0.6667, 0.0706], ["N", 0.8333, 0.1667, 0.0706], ["Ga", 0.0, 0.5, 0.1133], ["Ga", 0.1667, 0.8333, 0.1133], ["Ga", 0.0, 0.0, 0.1133], ["Ga", 0.1667, 0.3333, 0.1133], ["Ga", 0.3333, 0.6667, 0.1133], ["Ga", 0.3333, 0.1667, 0.1133], ["Ga", 0.5, 0.5, 0.1133], ["Ga", 0.6667, 0.8333, 0.1133], ["Ga", 0.5, 0.0, 0.1133], ["Ga", 0.6667, 0.3333, 0.1133], ["Ga", 0.8333, 0.6667, 0.1133], ["Ga", 0.8333, 0.1667, 0.1133], ["N", 0.1667, 0.6667, 0.1273], ["N", 0.3333, 1.0, 0.1273], ["N", 0.1667, 0.1667, 0.1273], ["N", 0.3333, 0.5, 0.1273], ["N", 0.5, 0.8333, 0.1273], ["N", 0.5, 0.3333, 0.1273], ["N", 0.6667, 0.6667, 0.1273], ["N", 0.8333, 1.0, 0.1273], ["N", 0.6667, 0.1667, 0.1273], ["N", 0.8333, 0.5, 0.1273], ["N", 0.0, 0.8333, 0.1273], ["N", 1.0, 0.3333, 0.1273], ["Ga", 0.1667, 0.6667, 0.17], ["Ga", 0.3333, 1.0, 0.17], ["Ga", 0.1667, 0.1667, 0.17], ["Ga", 0.3333, 0.5, 0.17], ["Ga", 0.5, 0.8333, 0.17], ["Ga", 0.5, 0.3333, 0.17], ["Ga", 0.6667, 0.6667, 0.17], ["Ga", 0.8333, 1.0, 0.17], ["Ga", 0.6667, 0.1667, 0.17], ["Ga", 0.8333, 0.5, 0.17], ["Ga", 0.0, 0.8333, 0.17], ["Ga", 1.0, 0.3333, 0.17], ["N", 0.0, 0.5, 0.1839], ["N", 0.1667, 0.8333, 0.1839], ["N", 0.0, 0.0, 0.1839], ["N", 0.1667, 0.3333, 0.1839], ["N", 0.3333, 0.6667, 0.1839], ["N", 0.3333, 0.1667, 0.1839], ["N", 0.5, 0.5, 0.1839], ["N", 0.6667, 0.8333, 0.1839], ["N", 0.5, 0.0, 0.1839], ["N", 0.6667, 0.3333, 0.1839], ["N", 0.8333, 0.6667, 0.1839], ["N", 0.8333, 0.1667, 0.1839], ["Ga", 0.0, 0.5, 0.2266], ["Ga", 0.1667, 0.8333, 0.2266], ["Ga", 0.0, 0.0, 0.2266], ["Ga", 0.1667, 0.3333, 0.2266], ["Ga", 0.3333, 0.6667, 0.2266], ["Ga", 0.3333, 0.1667, 0.2266], ["Ga", 0.5, 0.5, 0.2266], ["Ga", 0.6667, 0.8333, 0.2266], ["Ga", 0.5, 0.0, 0.2266], ["Ga", 0.6667, 0.3333, 0.2266], ["Ga", 0.8333, 0.6667, 0.2266], ["Ga", 0.8333, 0.1667, 0.2266], ["N", 0.1667, 0.6667, 0.2406], ["N", 0.3333, 1.0, 0.2406], ["N", 0.1667, 0.1667, 0.2406], ["N", 0.3333, 0.5, 0.2406], ["N", 0.5, 0.8333, 0.2406], ["N", 0.5, 0.3333, 0.2406], ["N", 0.6667, 0.6667, 0.2406], ["N", 0.8333, 1.0, 0.2406], ["N", 0.6667, 0.1667, 0.2406], ["N", 0.8333, 0.5, 0.2406], ["N", 0.0, 0.8333, 0.2406], ["N", 1.0, 0.3333, 0.2406], ["H", 0.3333, 1.0, 0.2628], ["H", 0.1667, 0.1667, 0.2628], ["H", 0.3333, 0.5, 0.2628], ["H", 0.5, 0.8333, 0.2628], ["H", 0.6667, 0.6667, 0.2628], ["H", 0.6667, 0.1667, 0.2628], ["H", 0.8333, 0.5, 0.2628], ["H", 0.0, 0.8333, 0.2628], ["H", 1.0, 0.3333, 0.2628], ["Zr", 0.229, 0.1442, 0.7142], ["O", 0.9196, 0.1724, 0.7483], ["Zr", 0.0043, 0.6603, 0.9318], ["N", 0.91, 0.286, 0.859], ["O", 0.3341, 0.6611, 0.6538], ["O", 0.8882, 0.8344, 0.7018], ["Zr", 0.4053, 0.2905, 0.8311], ["Zr", 0.3807, 0.5244, 0.7272], ["O", 0.78, 0.1067, 0.7988], ["O", 0.4639, 0.9723, 0.9614], ["O", 0.8491, 0.1682, 0.9595], ["O", 0.644, 0.8117, 0.6532], ["O", 0.0775, 0.8758, 0.8363], ["O", 0.9791, 0.0139, 0.9607], ["O", 0.7915, 0.2939, 0.7052], ["Al", 0.2495, 0.9748, 0.8839], ["O", 0.3546, 0.9133, 0.863], ["O", 0.8199, 0.4909, 0.8558], ["Zr", 0.6682, 0.1012, 0.6868], ["O", 0.8796, 0.6929, 0.8992], ["O", 0.4768, 0.8513, 0.9101], ["Al", 0.3374, 0.8028, 0.7217], ["O", 0.1267, 0.6912, 0.7872], ["O", 0.4928, 0.8975, 0.7038], ["O", 0.0291, 0.231, 0.9094], ["O", 0.3789, 0.3472, 0.7037], ["O", 0.5993, 0.1622, 0.7537], ["Al", 0.3389, 0.9971, 0.6651], ["Zr", 0.2634, 0.6957, 0.8808], ["Zr", 0.5008, 0.3234, 0.9353], ["O", 0.6215, 0.0502, 0.8495], ["Al", 0.2987, 0.7581, 0.7763], ["O", 0.5066, 0.1965, 0.6991], ["O", 0.675, 0.3352, 0.6512], ["Zr", 0.9133, 0.3244, 0.9253], ["Zr", 0.952, 0.578, 0.7572], ["O", 0.9832, 0.0509, 0.8555], ["O", 0.7482, 0.434, 0.7564], ["Zr", 0.5006, 0.339, 0.6682], ["O", 0.3165, 0.3266, 0.913], ["O", 0.6343, 0.309, 0.9608], ["O", 0.6589, 0.4864, 0.6982], ["Al", 0.7605, 0.5131, 0.8903], ["Zr", 0.8, 0.24, 0.7686], ["O", 0.4591, 0.4832, 0.8541], ["N", 0.4949, 0.9804, 0.6543], ["O", 0.844, 0.4584, 0.9153], ["O", 0.5053, 0.6634, 0.6982], ["O", 0.5422, 0.5206, 0.6501], ["O", 0.1827, 0.465, 0.7068], ["O", 0.3067, 0.8873, 0.7508], ["Al", 0.4652, 0.902, 0.836], ["O", 0.5858, 0.3988, 0.8963], ["O", 0.1828, 0.8583, 0.6488], ["O", 0.5338, 0.5073, 0.7508], ["O", 0.213, 0.34, 0.7525], ["Zr", 0.6827, 0.6367, 0.7816], ["O", 0.7201, 0.1719, 0.9122], ["Al", 0.974, 0.4714, 0.8626], ["O", 0.0584, 0.1762, 0.7036], ["Zr", 0.1425, 0.1441, 0.9323], ["Zr", 0.4246, 0.0674, 0.7756], ["O", 0.1744, 0.8318, 0.9591], ["O", 0.9945, 0.4239, 0.7543], ["O", 0.8168, 0.9486, 0.9109], ["N", 0.4928, 0.4849, 0.9576], ["O", 0.1948, 0.317, 0.8573], ["Al", 0.7787, 0.188, 0.8316], ["O", 0.3521, 0.1552, 0.6497], ["Zr", 0.0366, 0.7847, 0.6825], ["O", 0.4343, 0.7382, 0.8499], ["O", 0.1686, 0.3251, 0.9611], ["N", 0.8549, 0.6702, 0.6559], ["N", 0.0129, 0.5167, 0.657], ["O", 0.8847, 0.6737, 0.9606], ["O", 0.9457, 0.6226, 0.7141], ["O", 0.3642, 0.6782, 0.9611], ["O", 0.7072, 0.75, 0.8615], ["N", 0.3071, 0.1422, 0.9575], ["O", 0.3434, 0.6768, 0.7485], ["Al", 0.7607, 0.4664, 0.8186], ["O", 0.2094, 0.1767, 0.8084], ["Al", 0.2088, 0.1969, 0.7708], ["Zr", 0.556, 0.0408, 0.8927], ["O", 0.1118, 0.9952, 0.9031], ["Al", 0.4898, 0.8002, 0.671], ["Al", 0.5461, 0.6645, 0.8439], ["O", 0.778, 0.8131, 0.7586], ["Al", 0.8226, 0.0028, 0.9464], ["N", 0.3627, 0.1943, 0.7541], ["Al", 0.1771, 0.5673, 0.6763], ["Al", 0.0055, 0.1664, 0.6658], ["Zr", 0.5631, 0.3365, 0.734], ["Al", 0.0231, 0.2202, 0.8695], ["O", 0.5746, 0.6824, 0.8065], ["O", 0.4153, 0.8863, 0.8001], ["O", 0.2858, 0.1229, 0.8592], ["O", 0.7859, 0.3279, 0.8091], ["Zr", 0.7045, 0.6908, 0.6789], ["O", 0.2027, 0.7199, 0.6968], ["O", 0.013, 0.4937, 0.9572], ["Zr", 0.8791, 0.8662, 0.8819], ["O", 0.0774, 0.5226, 0.8961], ["O", 0.7559, 0.0046, 0.7057], ["O", 0.5911, 0.4348, 0.8119], ["Zr", 0.8369, 0.4607, 0.6803], ["Al", 0.4957, 0.8405, 0.9477], ["Al", 0.3267, 0.4218, 0.8805], ["O", 0.007, 0.0174, 0.6527], ["O", 0.8379, 0.1565, 0.6551], ["Al", 0.0657, 0.3233, 0.7315], ["O", 0.3978, 0.0689, 0.9105], ["N", 0.8724, 0.6299, 0.7983], ["Zr", 0.3288, 0.4914, 0.9421], ["O", 0.184, 0.8007, 0.9033], ["O", 0.3365, 0.5656, 0.8996], ["O", 0.1437, 0.3221, 0.6517], ["O", 0.2229, 0.9791, 0.6961], ["O", 0.1038, 0.6325, 0.8455], ["Al", 0.044, 0.7183, 0.8193], ["Zr", 0.8808, 0.9763, 0.7325], ["Al", 0.3214, 0.9886, 0.9461], ["O", 0.4568, 0.1554, 0.8144], ["O", 0.6595, 0.8745, 0.9617], ["O", 0.089, 0.0515, 0.7492], ["Al", 0.1264, 0.0529, 0.8379]]}, "structure_after_r2scan": {"lattice_angstrom": [[9.567, 5.524, 0.0], [-9.567, 5.524, 0.0], [0.0, 0.0, 45.843]], "sites_fractional": [["Ga", 0.0026, 0.501, 0.6155], ["Ga", 0.1687, 0.8333, 0.6092], ["Ga", 0.0022, 0.9993, 0.6128], ["Ga", 0.1671, 0.3329, 0.6123], ["Ga", 0.3324, 0.6652, 0.6123], ["Ga", 0.3315, 0.1628, 0.6086], ["Ga", 0.5063, 0.5083, 0.6099], ["Ga", 0.6679, 0.8339, 0.6121], ["Ga", 0.5027, 0.9984, 0.6133], ["Ga", 0.6703, 0.3336, 0.6103], ["Ga", 0.8388, 0.6668, 0.6141], ["Ga", 0.8367, 0.1676, 0.6132], ["N", 0.167, 0.6642, 0.5982], ["N", 0.338, 0.9996, 0.5966], ["N", 0.1673, 0.1666, 0.5972], ["N", 0.3349, 0.5003, 0.5983], ["N", 0.5, 0.8306, 0.5982], ["N", 0.5017, 0.3353, 0.5981], ["N", 0.6751, 0.6718, 0.5978], ["N", 0.8338, 0.0003, 0.5986], ["N", 0.6696, 0.1658, 0.5986], ["N", 0.8372, 0.5009, 0.5986], ["N", 0.0006, 0.8332, 0.5979], ["N", 0.9999, 0.3351, 0.5986], ["Ga", 0.1662, 0.6652, 0.5557], ["Ga", 0.3345, 0.9996, 0.5547], ["Ga", 0.1659, 0.1667, 0.5551], ["Ga", 0.3329, 0.4999, 0.5556], ["Ga", 0.4999, 0.8329, 0.5557], ["Ga", 0.5005, 0.3338, 0.5551], ["Ga", 0.6691, 0.6684, 0.5554], ["Ga", 0.8334, 0.0003, 0.556], ["Ga", 0.6672, 0.1659, 0.5558], ["Ga", 0.8352, 0.5012, 0.556], ["Ga", 0.9992, 0.8334, 0.5556], ["Ga", 0.9993, 0.3339, 0.5562], ["N", 0.0, 0.5, 0.5414], ["N", 0.1667, 0.8333, 0.5414], ["N", 0.0, 0.0, 0.5414], ["N", 0.1667, 0.3333, 0.5414], ["N", 0.3333, 0.6667, 0.5414], ["N", 0.3333, 0.1667, 0.5414], ["N", 0.5, 0.5, 0.5414], ["N", 0.6667, 0.8333, 0.5414], ["N", 0.5, 0.0, 0.5414], ["N", 0.6667, 0.3333, 0.5414], ["N", 0.8333, 0.6667, 0.5414], ["N", 0.8333, 0.1667, 0.5414], ["Ga", 0.0, 0.5, 0.4987], ["Ga", 0.1667, 0.8333, 0.4987], ["Ga", 0.0, 0.0, 0.4987], ["Ga", 0.1667, 0.3333, 0.4987], ["Ga", 0.3333, 0.6667, 0.4987], ["Ga", 0.3333, 0.1667, 0.4987], ["Ga", 0.5, 0.5, 0.4987], ["Ga", 0.6667, 0.8333, 0.4987], ["Ga", 0.5, 0.0, 0.4987], ["Ga", 0.6667, 0.3333, 0.4987], ["Ga", 0.8333, 0.6667, 0.4987], ["Ga", 0.8333, 0.1667, 0.4987], ["N", 0.1667, 0.6667, 0.4848], ["N", 0.3333, 1.0, 0.4848], ["N", 0.1667, 0.1667, 0.4848], ["N", 0.3333, 0.5, 0.4848], ["N", 0.5, 0.8333, 0.4848], ["N", 0.5, 0.3333, 0.4848], ["N", 0.6667, 0.6667, 0.4848], ["N", 0.8333, 1.0, 0.4848], ["N", 0.6667, 0.1667, 0.4848], ["N", 0.8333, 0.5, 0.4848], ["N", 0.0, 0.8333, 0.4848], ["N", 1.0, 0.3333, 0.4848], ["Ga", 0.1667, 0.6667, 0.4421], ["Ga", 0.3333, 1.0, 0.4421], ["Ga", 0.1667, 0.1667, 0.4421], ["Ga", 0.3333, 0.5, 0.4421], ["Ga", 0.5, 0.8333, 0.4421], ["Ga", 0.5, 0.3333, 0.4421], ["Ga", 0.6667, 0.6667, 0.4421], ["Ga", 0.8333, 1.0, 0.4421], ["Ga", 0.6667, 0.1667, 0.4421], ["Ga", 0.8333, 0.5, 0.4421], ["Ga", 0.0, 0.8333, 0.4421], ["Ga", 1.0, 0.3333, 0.4421], ["N", 0.0, 0.5, 0.4281], ["N", 0.1667, 0.8333, 0.4281], ["N", 0.0, 0.0, 0.4281], ["N", 0.1667, 0.3333, 0.4281], ["N", 0.3333, 0.6667, 0.4281], ["N", 0.3333, 0.1667, 0.4281], ["N", 0.5, 0.5, 0.4281], ["N", 0.6667, 0.8333, 0.4281], ["N", 0.5, 0.0, 0.4281], ["N", 0.6667, 0.3333, 0.4281], ["N", 0.8333, 0.6667, 0.4281], ["N", 0.8333, 0.1667, 0.4281], ["Ga", 0.0, 0.5, 0.3854], ["Ga", 0.1667, 0.8333, 0.3854], ["Ga", 0.0, 0.0, 0.3854], ["Ga", 0.1667, 0.3333, 0.3854], ["Ga", 0.3333, 0.6667, 0.3854], ["Ga", 0.3333, 0.1667, 0.3854], ["Ga", 0.5, 0.5, 0.3854], ["Ga", 0.6667, 0.8333, 0.3854], ["Ga", 0.5, 0.0, 0.3854], ["Ga", 0.6667, 0.3333, 0.3854], ["Ga", 0.8333, 0.6667, 0.3854], ["Ga", 0.8333, 0.1667, 0.3854], ["N", 0.1667, 0.6667, 0.3715], ["N", 0.3333, 1.0, 0.3715], ["N", 0.1667, 0.1667, 0.3715], ["N", 0.3333, 0.5, 0.3715], ["N", 0.5, 0.8333, 0.3715], ["N", 0.5, 0.3333, 0.3715], ["N", 0.6667, 0.6667, 0.3715], ["N", 0.8333, 1.0, 0.3715], ["N", 0.6667, 0.1667, 0.3715], ["N", 0.8333, 0.5, 0.3715], ["N", 0.0, 0.8333, 0.3715], ["N", 1.0, 0.3333, 0.3715], ["H", 0.3333, 1.0, 0.3492], ["H", 0.1667, 0.1667, 0.3492], ["H", 0.3333, 0.5, 0.3492], ["H", 0.5, 0.8333, 0.3492], ["H", 0.6667, 0.6667, 0.3492], ["H", 0.6667, 0.1667, 0.3492], ["H", 0.8333, 0.5, 0.3492], ["H", 0.0, 0.8333, 0.3492], ["H", 1.0, 0.3333, 0.3492], ["Ga", 0.9979, 0.4981, 0.9979], ["Ga", 0.1631, 0.8324, 0.9997], ["Ga", 0.9976, 0.0001, 0.001], ["Ga", 0.1629, 0.3302, 0.0015], ["Ga", 0.332, 0.6676, 0.0022], ["Ga", 0.3286, 0.1666, 0.9988], ["Ga", 0.5017, 0.4981, 0.9984], ["Ga", 0.6646, 0.8348, 0.0021], ["Ga", 0.4966, 0.0016, 0.002], ["Ga", 0.6623, 0.3313, 0.9996], ["Ga", 0.836, 0.6664, 0.9987], ["Ga", 0.8333, 0.1689, 0.0002], ["N", 0.1632, 0.6651, 0.0134], ["N", 0.3293, 1.0, 0.0143], ["N", 0.1636, 0.1653, 0.0146], ["N", 0.333, 0.4998, 0.0137], ["N", 0.4979, 0.8343, 0.0152], ["N", 0.496, 0.3313, 0.0143], ["N", 0.6681, 0.6677, 0.0127], ["N", 0.8316, 0.0013, 0.0146], ["N", 0.6659, 0.1658, 0.0139], ["N", 0.8319, 0.4975, 0.0132], ["N", 0.9992, 0.8349, 0.014], ["N", 0.9985, 0.3346, 0.014], ["Ga", 0.1654, 0.6662, 0.0563], ["Ga", 0.3323, 0.0004, 0.0566], ["Ga", 0.1669, 0.1664, 0.0569], ["Ga", 0.3339, 0.4996, 0.0565], ["Ga", 0.4998, 0.8337, 0.0574], ["Ga", 0.4992, 0.3328, 0.0563], ["Ga", 0.6671, 0.666, 0.056], ["Ga", 0.8336, 0.0007, 0.057], ["Ga", 0.6669, 0.1671, 0.0566], ["Ga", 0.8333, 0.4995, 0.0559], ["Ga", 0.9999, 0.8335, 0.0565], ["Ga", 0.9998, 0.3341, 0.0565], ["N", 0.0, 0.5, 0.0706], ["N", 0.1667, 0.8333, 0.0706], ["N", 0.0, 0.0, 0.0706], ["N", 0.1667, 0.3333, 0.0706], ["N", 0.3333, 0.6667, 0.0706], ["N", 0.3333, 0.1667, 0.0706], ["N", 0.5, 0.5, 0.0706], ["N", 0.6667, 0.8333, 0.0706], ["N", 0.5, 0.0, 0.0706], ["N", 0.6667, 0.3333, 0.0706], ["N", 0.8333, 0.6667, 0.0706], ["N", 0.8333, 0.1667, 0.0706], ["Ga", 0.0, 0.5, 0.1133], ["Ga", 0.1667, 0.8333, 0.1133], ["Ga", 0.0, 0.0, 0.1133], ["Ga", 0.1667, 0.3333, 0.1133], ["Ga", 0.3333, 0.6667, 0.1133], ["Ga", 0.3333, 0.1667, 0.1133], ["Ga", 0.5, 0.5, 0.1133], ["Ga", 0.6667, 0.8333, 0.1133], ["Ga", 0.5, 0.0, 0.1133], ["Ga", 0.6667, 0.3333, 0.1133], ["Ga", 0.8333, 0.6667, 0.1133], ["Ga", 0.8333, 0.1667, 0.1133], ["N", 0.1667, 0.6667, 0.1273], ["N", 0.3333, 1.0, 0.1273], ["N", 0.1667, 0.1667, 0.1273], ["N", 0.3333, 0.5, 0.1273], ["N", 0.5, 0.8333, 0.1273], ["N", 0.5, 0.3333, 0.1273], ["N", 0.6667, 0.6667, 0.1273], ["N", 0.8333, 1.0, 0.1273], ["N", 0.6667, 0.1667, 0.1273], ["N", 0.8333, 0.5, 0.1273], ["N", 0.0, 0.8333, 0.1273], ["N", 1.0, 0.3333, 0.1273], ["Ga", 0.1667, 0.6667, 0.17], ["Ga", 0.3333, 1.0, 0.17], ["Ga", 0.1667, 0.1667, 0.17], ["Ga", 0.3333, 0.5, 0.17], ["Ga", 0.5, 0.8333, 0.17], ["Ga", 0.5, 0.3333, 0.17], ["Ga", 0.6667, 0.6667, 0.17], ["Ga", 0.8333, 1.0, 0.17], ["Ga", 0.6667, 0.1667, 0.17], ["Ga", 0.8333, 0.5, 0.17], ["Ga", 0.0, 0.8333, 0.17], ["Ga", 1.0, 0.3333, 0.17], ["N", 0.0, 0.5, 0.1839], ["N", 0.1667, 0.8333, 0.1839], ["N", 0.0, 0.0, 0.1839], ["N", 0.1667, 0.3333, 0.1839], ["N", 0.3333, 0.6667, 0.1839], ["N", 0.3333, 0.1667, 0.1839], ["N", 0.5, 0.5, 0.1839], ["N", 0.6667, 0.8333, 0.1839], ["N", 0.5, 0.0, 0.1839], ["N", 0.6667, 0.3333, 0.1839], ["N", 0.8333, 0.6667, 0.1839], ["N", 0.8333, 0.1667, 0.1839], ["Ga", 0.0, 0.5, 0.2266], ["Ga", 0.1667, 0.8333, 0.2266], ["Ga", 0.0, 0.0, 0.2266], ["Ga", 0.1667, 0.3333, 0.2266], ["Ga", 0.3333, 0.6667, 0.2266], ["Ga", 0.3333, 0.1667, 0.2266], ["Ga", 0.5, 0.5, 0.2266], ["Ga", 0.6667, 0.8333, 0.2266], ["Ga", 0.5, 0.0, 0.2266], ["Ga", 0.6667, 0.3333, 0.2266], ["Ga", 0.8333, 0.6667, 0.2266], ["Ga", 0.8333, 0.1667, 0.2266], ["N", 0.1667, 0.6667, 0.2406], ["N", 0.3333, 1.0, 0.2406], ["N", 0.1667, 0.1667, 0.2406], ["N", 0.3333, 0.5, 0.2406], ["N", 0.5, 0.8333, 0.2406], ["N", 0.5, 0.3333, 0.2406], ["N", 0.6667, 0.6667, 0.2406], ["N", 0.8333, 1.0, 0.2406], ["N", 0.6667, 0.1667, 0.2406], ["N", 0.8333, 0.5, 0.2406], ["N", 0.0, 0.8333, 0.2406], ["N", 1.0, 0.3333, 0.2406], ["H", 0.3333, 1.0, 0.2628], ["H", 0.1667, 0.1667, 0.2628], ["H", 0.3333, 0.5, 0.2628], ["H", 0.5, 0.8333, 0.2628], ["H", 0.6667, 0.6667, 0.2628], ["H", 0.6667, 0.1667, 0.2628], ["H", 0.8333, 0.5, 0.2628], ["H", 0.0, 0.8333, 0.2628], ["H", 1.0, 0.3333, 0.2628], ["Zr", 0.2392, 0.1447, 0.715], ["O", 0.9139, 0.1697, 0.7466], ["Zr", 0.9994, 0.6603, 0.9318], ["N", 0.9066, 0.2814, 0.8578], ["O", 0.3288, 0.6588, 0.6538], ["O", 0.8912, 0.8309, 0.702], ["Zr", 0.4054, 0.2888, 0.8315], ["Zr", 0.3778, 0.5243, 0.7277], ["O", 0.7748, 0.104, 0.7977], ["O", 0.4617, 0.9712, 0.9615], ["O", 0.8488, 0.1693, 0.9595], ["O", 0.6413, 0.8124, 0.6531], ["O", 0.0776, 0.8737, 0.8378], ["O", 0.978, 0.0152, 0.9606], ["O", 0.7697, 0.2823, 0.7044], ["Al", 0.2462, 0.9707, 0.8838], ["O", 0.351, 0.9095, 0.8631], ["O", 0.8173, 0.4876, 0.8556], ["Zr", 0.6748, 0.0904, 0.6851], ["O", 0.8755, 0.6903, 0.8989], ["O", 0.4796, 0.8524, 0.9101], ["Al", 0.3368, 0.8051, 0.7219], ["O", 0.1248, 0.6923, 0.7873], ["O", 0.4926, 0.8959, 0.7038], ["O", 0.0243, 0.2264, 0.9094], ["O", 0.3731, 0.3539, 0.7041], ["O", 0.5947, 0.1647, 0.7539], ["Al", 0.3389, 0.9993, 0.6656], ["Zr", 0.2574, 0.6909, 0.8801], ["Zr", 0.4997, 0.3227, 0.9352], ["O", 0.6183, 0.0468, 0.8493], ["Al", 0.2965, 0.76, 0.7763], ["O", 0.4734, 0.1939, 0.7007], ["O", 0.6663, 0.3361, 0.6516], ["Zr", 0.9122, 0.325, 0.9252], ["Zr", 0.9517, 0.5777, 0.7571], ["O", 0.9806, 0.0478, 0.8557], ["O", 0.7481, 0.4347, 0.7563], ["Zr", 0.4913, 0.3425, 0.6686], ["O", 0.3153, 0.3266, 0.913], ["O", 0.6341, 0.3098, 0.9606], ["O", 0.6547, 0.4858, 0.6981], ["Al", 0.7575, 0.5103, 0.8899], ["Zr", 0.797, 0.2394, 0.7678], ["O", 0.4556, 0.4829, 0.8541], ["N", 0.4949, 0.9812, 0.6545], ["O", 0.8417, 0.4581, 0.9153], ["O", 0.5007, 0.6616, 0.698], ["O", 0.5387, 0.5232, 0.65], ["O", 0.1788, 0.4631, 0.7071], ["O", 0.3064, 0.8905, 0.7508], ["Al", 0.4616, 0.8995, 0.8361], ["O", 0.5828, 0.3938, 0.8958], ["O", 0.1838, 0.8578, 0.6488], ["O", 0.5321, 0.5082, 0.7511], ["O", 0.2099, 0.3419, 0.7538], ["Zr", 0.6811, 0.6364, 0.7819], ["O", 0.7188, 0.1702, 0.9123], ["Al", 0.9702, 0.4657, 0.8619], ["O", 0.0646, 0.175, 0.7037], ["Zr", 0.1403, 0.143, 0.9319], ["Zr", 0.4231, 0.0695, 0.7763], ["O", 0.1724, 0.832, 0.9591], ["O", 0.991, 0.4216, 0.754], ["O", 0.8136, 0.9467, 0.9108], ["N", 0.4914, 0.4837, 0.9574], ["O", 0.1909, 0.3143, 0.8578], ["Al", 0.774, 0.1842, 0.8306], ["O", 0.3509, 0.1558, 0.6494], ["Zr", 0.0366, 0.7803, 0.6824], ["O", 0.4292, 0.7348, 0.8498], ["O", 0.1677, 0.3265, 0.9609], ["N", 0.851, 0.6684, 0.6559], ["N", 0.0088, 0.515, 0.6573], ["O", 0.8803, 0.6746, 0.9605], ["O", 0.9415, 0.6151, 0.7136], ["O", 0.3651, 0.6784, 0.9612], ["O", 0.7033, 0.7498, 0.8613], ["N", 0.3067, 0.1429, 0.9574], ["O", 0.3413, 0.6791, 0.7484], ["Al", 0.7586, 0.4647, 0.8183], ["O", 0.208, 0.1736, 0.8089], ["Al", 0.2062, 0.1979, 0.7714], ["Zr", 0.5551, 0.0401, 0.8925], ["O", 0.1099, 0.9926, 0.9034], ["Al", 0.4848, 0.7939, 0.6714], ["Al", 0.5422, 0.6628, 0.8437], ["O", 0.7792, 0.8109, 0.7585], ["Al", 0.8217, 0.0045, 0.946], ["N", 0.3628, 0.1992, 0.7556], ["Al", 0.1732, 0.5648, 0.6766], ["Al", 0.0124, 0.1654, 0.666], ["Zr", 0.5622, 0.3393, 0.7344], ["Al", 0.0187, 0.217, 0.8694], ["O", 0.5719, 0.6832, 0.8064], ["O", 0.4118, 0.8867, 0.8003], ["O", 0.2838, 0.1204, 0.8597], ["O", 0.7812, 0.3252, 0.8086], ["Zr", 0.7053, 0.6952, 0.6792], ["O", 0.2014, 0.7183, 0.6972], ["O", 0.0106, 0.4947, 0.9571], ["Zr", 0.8749, 0.8636, 0.8818], ["O", 0.0729, 0.5137, 0.8954], ["O", 0.7586, 0.9908, 0.7039], ["O", 0.5896, 0.4356, 0.8122], ["Zr", 0.8302, 0.4575, 0.6802], ["Al", 0.4956, 0.8413, 0.9475], ["Al", 0.3238, 0.4207, 0.8804], ["O", 0.0065, 0.0152, 0.6522], ["O", 0.8434, 0.1567, 0.6548], ["Al", 0.0653, 0.321, 0.7318], ["O", 0.3939, 0.0636, 0.9104], ["N", 0.8708, 0.6299, 0.7986], ["Zr", 0.3279, 0.4922, 0.9419], ["O", 0.1787, 0.7948, 0.903], ["O", 0.3334, 0.5644, 0.8996], ["O", 0.1478, 0.3212, 0.6514], ["O", 0.2182, 0.9735, 0.6963], ["O", 0.1006, 0.6283, 0.8453], ["Al", 0.0415, 0.717, 0.8195], ["Zr", 0.8847, 0.9734, 0.7325], ["Al", 0.3199, 0.9882, 0.9461], ["O", 0.4595, 0.1563, 0.8154], ["O", 0.6595, 0.8764, 0.9618], ["O", 0.0915, 0.0518, 0.7496], ["Al", 0.1251, 0.0508, 0.8384]]}, "definitions": "The barrier for holes is the channel's valence edge less the insulator's, and that for electrons is the insulator's conduction edge less the channel's. By our own rule, the glass's valence edge passes over one filled level for every 20 anions, which in oxides usually puts it 0.2 to 0.7 eV under the highest, and with nitrogen can put it further. Its conduction edge passes over up to as many empty levels that are spread over fewer than ten atoms.", "run_times": ["r²SCAN and HSE06 on the channel's crystal (4 atoms): 11 s on 16 vCPUs (Intel Xeon).", "melt, quench and vibrations of the glass with PET-MAD, 6 runs (112 atoms): 887 to 1,583 s each on 4 vCPUs (AMD EPYC, Intel Xeon).", "r²SCAN relaxation of the glass in the DFT code, 6 runs (112 atoms): 114 to 957 s each on 16 vCPUs (AMD EPYC).", "levels of the glass in the DFT code, once with HSE06 and twice with dielectric-dependent PBE0, 6 runs (112 atoms): 192 to 459 s each on 16 vCPUs (AMD EPYC, Intel Xeon).", "melt and quench of the insulator on the channel with PET-MAD, 10 runs (294 atoms): 659 to 1,315 s each on 16 vCPUs (AMD EPYC, Intel Xeon).", "r²SCAN relaxation of the stack in the DFT code, 10 runs (384 atoms): 292 to 704 s each on 16 vCPUs (AMD EPYC)."]}